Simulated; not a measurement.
{"formula": "NaYSiS4", "space_group": "P2_1/m", "property": "effective masses", "method": {"name": "r²SCAN without spin–orbit coupling or phonons, as the bare bands' conductivity masses, averaged over each edge's carriers at 300 K", "program": "The DFT code and BoltzTraP2 26.3.1", "known_error": "In our tests against HSE06 with spin–orbit coupling, r²SCAN's mean masses were 8% off for the electrons of 12 semiconductors and 13% off for the holes of nine, which were mostly too light."}, "notes": ["A carrier's mass is the harmonic mean over directions.", "The distance to the next band is the least at one k-point, among the states within 0.1 eV of the edge.", "Coordinates of k are in the reciprocal axes of the conventional cell.", "The remaining notes are on the crystal's structure and ground state.", "The gap in r²SCAN is typically 20 to 30% too narrow, by our tests."], "values": {"electron_mass_mₑ": 1.1, "electron_masses_by_direction_mₑ": {"along b": 0.67, "at 6° from a": 0.85, "at 6° from the normal to the ab plane": 7.8}, "electron_density_of_states_mass_mₑ": 1.7, "effective_density_of_conduction_states_at_300_K_per_cm3": 5.5e+19, "conduction_bottom_at": "zone-boundary point k = (0.5, 0, 0)", "distance_to_the_next_conduction_band_eV": 0.46, "hole_mass_mₑ": 0.99, "hole_masses_by_direction_mₑ": {"along b": 0.41, "at 4° from the normal to the ab plane": 2.8, "at 4° from a": 3.9}, "hole_density_of_states_mass_mₑ": 1.5, "effective_density_of_valence_states_at_300_K_per_cm3": 4.8e+19, "valence_top_at": "Γ", "distance_to_the_next_valence_band_eV": 0.28}, "structure": {"cell": {"a": 6.378, "b": 6.563, "c": 7.853, "beta": 106.08}, "sites": [["Na", "2e", 0.2455, 0.25, 0.437], ["Y", "2e", 0.2751, 0.25, 0.9453], ["Si", "2e", 0.7355, 0.25, 0.8128], ["S", "2e", 0.9205, 0.25, 0.0819], ["S", "2e", 0.9367, 0.25, 0.6439], ["S", "4f", 0.4878, 0.5012, 0.232]], "relaxed_in": "r²SCAN", "starting_structure": "a calculated one from the Alexandria database"}, "ground_state": {"method": "r²SCAN", "program": "dft", "energy_above_hull_meV_per_atom": 11, "magnetic_order": "none"}, "notes_on_the_results": {"notes": ["The remaining notes are on the crystal's structure and ground state.", "The crystal lies 11 meV per atom above another structure of this formula, one built by analogy with a form of KYSiS₄, in space group P2_1."]}, "run_times": {"this_property": ["r²SCAN single point with band energies, 6 runs (14 atoms, 30 k-points): from 7 s (bands at 53 k-points) to 28 s (bands at 233 k-points) on 16 vCPUs (Intel Xeon), summing to 1.9 min.", "BoltzTraP2, band interpolation and Boltzmann transport (14 atoms, 3 bands, 759 irreducible k-points): 21 s on 4 vCPUs (Intel Xeon).", "Together these used 31 vCPU-minutes."]}}